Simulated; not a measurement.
{"formula": "BaSrIrO4", "space_group": "I4mm", "property": "magnetocrystalline anisotropy and orbital moments", "method": {"name": "r²SCAN with spin–orbit coupling, by second variation with a local stand-in for r²SCAN's exchange–correlation kernel in the spins' response", "program": "dft", "known_error": "On 20 ferromagnetic metals in our tests, given their measured structures and orders, it had the measured easy direction for 15 and the anisotropy constant within a factor of two for 10, but another order can reverse its sign."}, "notes": ["These values belong to the calculated collinear order, which may well not be the real one, and another order would have others.", "The finest k-mesh has 4,096 points, with 67 empty bands and a smearing of 0.1 eV.", "An element's sites are numbered as they come in the structure.", "The remaining notes are on the crystal's structure and ground state.", "Without a U, r²SCAN can turn an insulating oxide or halide with moments into a metal.", "The magnetic orders were compared without spin–orbit coupling, which is strong on Ir, and can change which is lowest.", "r²SCAN can give a metal moments that are too large, or that the real one lacks, and can choose the wrong order."], "caution": "The crystal's structure or ground state is in some doubt; see the notes after the results.", "values": {"anisotropy_constant_MJ_per_m3": null}, "structure": {"cell": {"a": 3.958, "c": 13.037}, "sites": [["Ba", "2a", 0, 0, 0], ["Sr", "2a", 0, 0, 0.2919], ["Ir", "2a", 0, 0, 0.6477], ["O", "2a", 0, 0, 0.4871], ["O", "2a", 0, 0, 0.8048], ["O", "4b", 0, 0.5, 0.1576]], "relaxed_in": "r²SCAN", "starting_structure": "a calculated one from the Alexandria database"}, "ground_state": {"method": "r²SCAN", "program": "dft", "energy_above_hull_meV_per_atom": 59, "magnetic_order": "ferromagnetic", "kind_of_order_is_decided_in_this_method": false}, "notes_on_the_results": {"notes": ["None of the figures below is given as a value, since it is an oxide or a halide that comes out as a metal, which is often false and then spoils the anisotropy.", "Spin–orbit coupling is added to the collinear state by second variation. In r²SCAN the spin moments within atomic spheres are Ir 0.44, O1 0.03, O3 0.14 μB. The net spin moment gives μ₀M = 0.11 T.", "The easy axis comes out as c. Spins at right angles to it, along a, cost 3.37 meV per magnetic atom more, so K = 5.29 MJ/m³, to within about 0.08 from the k-points and their smearing. Within the plane, a is easier than [110] by 0.81 meV per magnetic atom.", "Orbital moments within atomic spheres, in second variation, with the spins along c and then along a, and positive where parallel to the atom's spin: Ir 0.103 and 0.112; O1 0.009 and 0.004; O3 0.009 and 0.020 μB.", "The remaining notes are on the crystal's structure and ground state.", "The magnetic order is undecided, since the lowest states are too close to rank with confidence.", "Spin–orbit coupling takes the ground state's density of states at the Fermi level from 0.31 to 0.37 per eV per atom.", "Spin–orbit coupling takes the ground state's largest spin moment from 0.42 to 0.19 μB."]}, "run_times": {"this_property": ["r²SCAN single point with force-theorem magnetic anisotropy (7 atoms, 512 k-points, spin-polarised): 1.7 min on 4 vCPUs (Intel Xeon).", "r²SCAN single point with force-theorem magnetic anisotropy (7 atoms, 512 k-points, 4,096-point k-mesh for the non-self-consistent bands, spin-polarised): 95 s on 16 vCPUs (Intel Xeon).", "pymatgen, Ewald sums of magnetic dipoles: 1 s on 4 vCPUs (AMD EPYC).", "Together these used 32 vCPU-minutes."]}}